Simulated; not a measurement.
{"what": "the O 1s and Al 2p XPS lines at a defect", "defect": "a vacancy of O", "passivant": "H", "place": "1.1 Å into the amorphous Al₂O₃ from interface 1, β-Ga₂O₃(-201) under amorphous Al₂O₃", "stack": "amorphous Al₂O₃ on β-Ga₂O₃(-201)", "series": ["XPS lines: the passivants of one O vacancy (at O253, a vacancy of O) in a stack of amorphous Al₂O₃ on β-Ga₂O₃(-201), by the passivant"], "model": "The clean cell has 270 atoms and is 10.6 × 10.6 Å in the plane. It repeats 14 Å of β-Ga₂O₃ and 11 Å of amorphous Al₂O₃, with no vacuum. The periodic stack has 14 Å of β-Ga₂O₃(-201), at its own lattice, and 11 Å of amorphous Al₂O₃, with two abrupt interfaces and no hydrogen. The glass was melted and quenched between the crystal's faces, with springs to keep the crystal whole, on the learned potential NEP89, and then annealed on the learned potential PET-MAD, while a restraint kept the layers from polarising along the normal. This one was chosen from 8 that r²SCAN relaxed, by their energies, gaps, built-in fields and odd coordinations. r²SCAN aged it by keeping whichever of 350 local disturbances lowered it, and relaxed its atoms and its period. It keeps a mean in-plane tension of 4 GPa, the interfaces' own included. It is one model of many possible local structures. The Al₂O₃ has partly ordered, following the crystal, with its O in five planes, so it is no true glass, though its band edges are taken as the glass's.", "method": "XPS binding energies by ΔSCF in VASP 6.6.1, with plane waves to 420 eV and PAW potentials, in the screened hybrid HSE06, the meta-GGA r²SCAN and the GGA PBEsol, each self-consistent. A binding energy is the total energy with one core electron taken from one atom, less the ground state's, with the atoms held. The valence electrons relax about the hole. The hole is spherical and has no spin, and the other core electrons are frozen, so there are no multiplets, spin–orbit splittings, satellites or widths. The structures were relaxed beforehand in our DFT code's HSE06. The runs have the one k-point (¼, ¼, ¼). The electron leaves the cell, and the hole's periodic images are removed by this study's own solution of Komsa and Pasquarello's model, with the layers' calculated optical permittivities. That leaves a lone hole at its nearest interface, with the thick layer on each side going on for ever, and with any layer of under 8.5 Å between them as it is. No layer has free carriers. The defect has the lowest form that a search found near its site, from starts that were built by rule or proposed by learned potentials. It's named as it was built, and its bonds show what it became. Only a few of the added and near atoms have a hole. Most near ones were picked for a bond to an added atom or for the largest change of their potential in our DFT code, so they aren't typical. Each charge has the spin that a search for lower electronic states found in our DFT code, and keeps it with the hole. Of the charges that stayed at the defect, those given are up to three that HSE06 has lowest as the Fermi level crosses the upper half of the gap of β-Ga₂O₃, with the one at its top, and the neutral one of a bare O vacancy. None under −4 was tried, and those over +4 only for some impurities and added protons. The defect's own images are removed by that model too, with static permittivities, and its cell is lined up with the clean stack at the far atoms. The PAW files are Al_GW, Ga_d, H and O. VASP's warning from BRMIX comes once, as a charged cell's run starts from neutral atoms' densities, and is harmless there. Where mixing didn't settle, a run went on by direct minimisation, and any error from FEXCP is that first try's.", "known_errors": "Against measurements, this study's HSE06 values (r²SCAN's at metals) were off on average by 0.32 eV (28.4%) in 55 shifts of atoms at interfaces or defects (with the right sign in 50 of the 51 of 0.3 eV or more), 0.33 eV (12.1%) in 16 shifts between layers (with the right sign in 16 of the 16 of 0.3 eV or more) and 0.42 eV (42% of a typical shift of 1 eV) in 38 lines counted from another element's or from a metal's Fermi level. Our marks are 25% with nine right signs in ten for each of the first two groups, and 0.5 eV for the third. By those, the first misses. Without GeO₂'s values, whose miss led us to change Ge's PAW file, the first group was 0.29 eV (26.6%) off, and the first misses. 49 more measured values have no calculated one. A measured peak's assignment to a bonding is itself often inferred, and some were measured on another shell, as Ga's and Ge's 3d. Of the shifts in the first two groups, O's 12 were 0.50 eV (32.1%) off. As a test of the frozen core, HSE06's shifts between gas molecules were set against all-electron ΔSCF in PySCF: O 1s was, on average over 15 shifts, 0.02 eV (1%) off; Al 2p was, on average over 2 shifts, 0.15 eV (12%) off. In r²SCAN, a cell of twice the area moved six shifts in three clean stacks by up to 0.04 eV (4% of a shift of 1 eV), and a 4 × 4 mesh of k-points by up to 0.01. A shift between two layers includes this model's interface dipole. Its error can only be judged from the band offsets, which have the functional's own error too. In our DFT code's HSE06 its barrier for holes from β-Ga₂O₃ into amorphous Al₂O₃, as a mean over its interfaces, is 0.77 eV (14% of the latter layer's calculated gap) under the median of 3 laboratories' measurements, which span 0.8 eV. Over this study's defects the size checks average 0.02, 0.03 and 0.07 eV at charges 0, ±1 and ±2 (about 9, 3 and 6% of the initial-state changes), though far-reaching forms have none. At ±3 and ±4, where few have one, the correction for the defect's images averages 0.4 eV (25%). No higher charge has one, so those are the least sure. ", "notes": ["With the defect in charge +3, the passivant has left the vacancy's neighbours, and bonds only to O221; O221 lies 1.5 Å from its own site in the clean stack; 16 bonds beyond the defect's own atoms have formed or broken, so the changes include a rearrangement of the stack."], "conventions": "A shift is positive where the binding energy is higher, and counts from a layer's mean line in the clean stack: O 1s from that of the β-Ga₂O₃ and Al 2p from that of the amorphous Al₂O₃. A mean line is that of the layer's regular inner atoms, with their mean initial state and the mean screening of up to three of them. A shift's initial-state part is that of the core's Kohn–Sham level in the ground state, and its final-state part is the rest, which comes from how the hole is screened. Each binding energy is calculated as a difference from the same line in a gas, and put on an absolute scale by the measured O 1s at 539.9 eV in H₂O (as given in Huang, J. Chem. Theory Comput., 20, 7990, 2024) and Al 2p at 79.33 eV in Al(C₅H₇O₂)₃ (as given in Schaaf, Lawrence Berkeley Laboratory preprint LBL-4176, 1975, on an old scale that is probably about 0.2 eV low). A shift uses no measured value. The valence edge of β-Ga₂O₃ is its bulk's, at the layer's middle in the clean stack, in each functional's own bands, and a crystal's includes spin–orbit coupling. Its distance from this cell's last filled level is our DFT code's, with r²SCAN's for PBEsol. A measurement from the Fermi level is higher by that level's height over the edge. An IAO charge is an atom's charge in our DFT code's intrinsic atomic orbitals, in HSE06, without the hole. Atoms keep their numbers in the clean stack. A depth counts from the plane that divides two layers, which an interface's own atoms can lie on either side of. Interface 1 is β-Ga₂O₃(-201) under amorphous Al₂O₃. Interface 2 is β-Ga₂O₃(-201) over amorphous Al₂O₃. Added atoms follow the last. A change is an atom's binding energy with the defect, less its own in the clean stack. Places in Å count from the defect's centre, with z across the layers. In the model of the images the defect is three Gaussian charges of either sign, at that centre and 4 Å above and below it, which add up to its own and are fitted to the far atoms' levels.", "mean_lines_of_the_clean_stack": [{"line": "O 1s", "layer": "β-Ga₂O₃", "inner_atoms": 60, "of_which_a_hole_counts_in_the_mean": 3, "shift_eV": "the zero", "O 1s binding energy from the valence edge of β-Ga₂O₃, eV": {"HSE06": 527.69, "r²SCAN": 528.56, "PBEsol": 528.88}, "standard_deviation_of_their_initial_state_shifts_in_PBEsol_eV": 0.21, "slope_of_the_layer's_initial_state_shifts_along_z_in_PBEsol_eV_per_nm": -0.03, "part of the line that is screening by the other layers, in the continuum model, eV": 0.02}, {"line": "Al 2p", "layer": "amorphous Al₂O₃", "inner_atoms": 19, "of_which_a_hole_counts_in_the_mean": 3, "shift_eV": "the zero", "Al 2p binding energy from the valence edge of β-Ga₂O₃, eV": {"HSE06": 71.38, "r²SCAN": 72.24, "PBEsol": 72.47}, "standard_deviation_of_their_initial_state_shifts_in_PBEsol_eV": 0.25, "slope_of_the_layer's_initial_state_shifts_along_z_in_PBEsol_eV_per_nm": -0.06, "part of the line that is screening by the other layers, in the continuum model, eV": -0.04}, {"line": "O 1s", "layer": "amorphous Al₂O₃", "inner_atoms": 42, "of_which_a_hole_counts_in_the_mean": 3, "shift_eV": {"HSE06": 0.06, "r²SCAN": 0.11, "PBEsol": 0.1}, "O 1s binding energy from the valence edge of β-Ga₂O₃, eV": {"HSE06": 527.76, "r²SCAN": 528.67, "PBEsol": 528.99}, "standard_deviation_of_their_initial_state_shifts_in_PBEsol_eV": 0.45, "slope_of_the_layer's_initial_state_shifts_along_z_in_PBEsol_eV_per_nm": -0.06, "part of the line that is screening by the other layers, in the continuum model, eV": -0.04}], "the_same_atoms_in_the_clean_stack": [{"atom": "O221", "place": "1.3 Å into the amorphous Al₂O₃ from interface 1", "bonds_angstrom": {"Al161": 1.783, "Al165": 1.795, "Al193": 2.015}, "bond_angles_degrees": [106, 118, 128], "iao_charge": -0.89, "O 1s shift, eV": {"HSE06": 0.07, "r²SCAN": 0.11, "PBEsol": 0.07}, "parts_of_PBEsol's_shift_eV": {"initial_state": -0.75, "final_state": 0.82}}, {"atom": "Al161", "place": "0.6 Å into the amorphous Al₂O₃ from interface 1", "bonds_angstrom": {"O256": 1.781, "O221": 1.783, "O253": 1.79, "O125": 1.825}, "iao_charge": 1.34, "Al 2p shift, eV": {"HSE06": 0.04, "r²SCAN": 0.01, "PBEsol": 0.03}, "parts_of_PBEsol's_shift_eV": {"initial_state": 0.13, "final_state": -0.1}}, {"atom": "O250", "place": "3.2 Å into the amorphous Al₂O₃ from interface 1", "bonds_angstrom": {"Al166": 1.753, "Al191": 1.912, "Al181": 1.933}, "bond_angles_degrees": [114, 121, 122], "iao_charge": -0.89, "O 1s shift, eV": {"HSE06": -0.11, "r²SCAN": -0.08, "PBEsol": -0.06}, "parts_of_PBEsol's_shift_eV": {"initial_state": -0.9, "final_state": 0.84}}], "with_the_defect": [{"charge": "+3", "net_spin_moment_mu_B": 0, "Fermi levels at which our DFT code's HSE06 has it lowest of the charges that stayed at the defect, in eV over the valence edge of β-Ga₂O₃ where that layer comes nearest, in a gap of 4.19 eV": [0.0, 2.47], "place": "1.6 Å into the amorphous Al₂O₃ from interface 1", "new_bonds_angstrom": {"O129–Al153": 1.94, "O132–Al153": 1.97, "O136–Al161": 1.87, "Al162–O259": 1.87, "Al171–O217": 1.75, "Al197–O219": 2.17, "O221–H271": 1.0}, "broken_bonds_angstrom": {"Ga48–O129": 2.5, "Ga51–O136": 2.76, "O129–Al171": 2.94, "Al151–O259": 2.82, "Al152–O217": 3.08, "Al152–O266": 2.93, "Al162–O211": 2.98, "Al179–O261": 2.68, "Al181–O233": 2.57, "Al193–O221": 3.92}, "atoms_with_a_hole": [{"atom": "O221", "which": "bonded to the added H", "place": "1.2 Å into the amorphous Al₂O₃ from interface 1", "bonds_angstrom": {"H271": 1.003, "Al161": 1.758, "Al165": 1.797}, "bond_angles_degrees": [103, 119, 138], "iao_charge": -0.79, "O 1s shift, eV": {"HSE06": 2.84, "r²SCAN": 2.84, "PBEsol": 2.66}, "parts_of_PBEsol's_shift_eV": {"initial_state": 1.25, "final_state": 1.41}, "change_eV": {"HSE06": 2.77, "r²SCAN": 2.72, "PBEsol": 2.59}, "parts_of_PBEsol's_change_eV": {"initial_state": 2.0, "final_state": 0.59}}, {"atom": "Al161", "which": "2.4 Å from the defect's centre", "place": "0.1 Å into the amorphous Al₂O₃ from interface 1", "bonds_angstrom": {"O125": 1.748, "O256": 1.754, "O221": 1.758, "O136": 1.873}, "iao_charge": 1.36, "Al 2p shift, eV": {"HSE06": 1.05, "r²SCAN": 0.99, "PBEsol": 0.97}, "parts_of_PBEsol's_shift_eV": {"initial_state": 1.11, "final_state": -0.14}, "change_eV": {"HSE06": 1.01, "r²SCAN": 0.98, "PBEsol": 0.94}, "parts_of_PBEsol's_change_eV": {"initial_state": 0.99, "final_state": -0.05}}, {"atom": "O250", "which": "2.9 Å from the defect's centre", "place": "3.3 Å into the amorphous Al₂O₃ from interface 1", "bonds_angstrom": {"Al181": 1.761, "Al166": 1.779, "Al191": 1.827}, "bond_angles_degrees": [114, 115, 125], "iao_charge": -0.9, "O 1s shift, eV": {"HSE06": 1.29, "r²SCAN": 1.3, "PBEsol": 1.27}, "parts_of_PBEsol's_shift_eV": {"initial_state": 0.15, "final_state": 1.12}, "change_eV": {"HSE06": 1.4, "r²SCAN": 1.38, "PBEsol": 1.33}, "parts_of_PBEsol's_change_eV": {"initial_state": 1.05, "final_state": 0.28}}], "near_atoms_angstrom": {"H271": [0.0, 0.0, 0.0], "O221": [-0.26, 0.86, -0.44], "O211": [0.23, -1.5, 0.81], "Al165": [-1.92, 1.15, 0.19], "Al161": [0.9, 1.67, -1.48], "Al181": [1.96, -1.54, 0.82], "O231": [-1.52, 1.06, 1.88], "O201": [-2.83, -0.22, -0.43], "O250": [2.4, -0.07, 1.68], "O256": [2.42, 1.74, -0.6], "Al152": [-0.35, -3.08, 0.35], "Al163": [-0.2, 1.91, 2.69], "O125": [1.05, 0.85, -3.02], "O270": [0.2, 0.22, 3.34], "O255": [-1.89, -2.77, -0.48], "O121": [-1.25, -1.22, -2.91], "Al162": [-1.52, -0.49, 3.01]}, "PBEsol's initial-state changes of the near atoms' lines, with no hole, eV": {"O221 1s": 2.0, "O211 1s": 0.6, "Al165 2p": 0.65, "Al161 2p": 0.99, "Al181 2p": 0.15, "O231 1s": 0.94, "O201 1s": 0.49, "O250 1s": 1.05, "O256 1s": 0.46, "Al152 2p": 0.43, "Al163 2p": 1.05, "O125 1s": 0.76, "O270 1s": 0.87, "O255 1s": 0.73, "O121 1s": 0.32, "Al162 2p": 0.74}}, {"charge": "+1", "net_spin_moment_mu_B": 0, "Fermi levels at which our DFT code's HSE06 has it lowest of the charges that stayed at the defect, in eV over the valence edge of β-Ga₂O₃ where that layer comes nearest, in a gap of 4.19 eV": [2.48, 4.19], "place": "0.9 Å into the amorphous Al₂O₃ from interface 1", "new_bonds_angstrom": {"Al153–H271": 1.78, "Al161–H271": 1.75}, "atoms_with_a_hole": [{"atom": "O221", "which": "2.7 Å from the defect's centre", "place": "1.3 Å into the amorphous Al₂O₃ from interface 1", "bonds_angstrom": {"Al161": 1.748, "Al165": 1.798, "Al193": 1.99}, "bond_angles_degrees": [106, 120, 127], "iao_charge": -0.89, "O 1s shift, eV": {"HSE06": 0.61, "r²SCAN": 0.64, "PBEsol": 0.57}, "parts_of_PBEsol's_shift_eV": {"initial_state": -0.24, "final_state": 0.81}, "change_eV": {"HSE06": 0.54, "r²SCAN": 0.53, "PBEsol": 0.5}, "parts_of_PBEsol's_change_eV": {"initial_state": 0.51, "final_state": -0.01}}, {"atom": "Al161", "which": "bonded to the added H", "place": "0.5 Å into the amorphous Al₂O₃ from interface 1", "bonds_angstrom": {"O221": 1.748, "H271": 1.753, "O256": 1.768, "O125": 1.773}, "iao_charge": 1.27, "Al 2p shift, eV": {"HSE06": 0.73, "r²SCAN": 0.65, "PBEsol": 0.62}, "parts_of_PBEsol's_shift_eV": {"initial_state": 0.92, "final_state": -0.3}, "change_eV": {"HSE06": 0.69, "r²SCAN": 0.64, "PBEsol": 0.59}, "parts_of_PBEsol's_change_eV": {"initial_state": 0.8, "final_state": -0.21}}, {"atom": "O250", "which": "3.2 Å from the defect's centre", "place": "3.2 Å into the amorphous Al₂O₃ from interface 1", "bonds_angstrom": {"Al166": 1.774, "Al181": 1.884, "Al191": 1.923}, "bond_angles_degrees": [112, 120, 123], "iao_charge": -0.88, "O 1s shift, eV": {"HSE06": 0.52, "r²SCAN": 0.55, "PBEsol": 0.53}, "parts_of_PBEsol's_shift_eV": {"initial_state": -0.27, "final_state": 0.8}, "change_eV": {"HSE06": 0.64, "r²SCAN": 0.63, "PBEsol": 0.59}, "parts_of_PBEsol's_change_eV": {"initial_state": 0.62, "final_state": -0.03}}], "near_atoms_angstrom": {"H271": [0.0, 0.0, 0.0], "Al161": [0.79, 1.51, -0.39], "Al153": [-1.58, -0.72, -0.41], "O211": [-0.29, -1.66, 1.93], "Al181": [1.5, -1.55, 1.47], "O125": [0.81, 1.29, -2.15], "O221": [-0.32, 2.6, 0.42], "O121": [-1.39, -0.83, -2.17], "O201": [-2.69, 0.44, 0.33], "O144": [1.34, -1.49, -1.92], "Al165": [-1.89, 1.99, 1.05], "O231": [-1.32, 1.12, 2.47], "O256": [2.42, 1.83, 0.22], "O255": [-2.03, -2.36, 0.09], "O250": [2.19, -0.01, 2.3], "O233": [0.84, -3.18, 0.32], "Ga46": [0.37, -0.49, -3.25]}, "PBEsol's initial-state changes of the near atoms' lines, with no hole, eV": {"Al161 2p": 0.8, "Al153 2p": 0.8, "O211 1s": 0.59, "Al181 2p": 0.44, "O125 1s": 0.37, "O221 1s": 0.51, "O121 1s": 0.34, "O201 1s": 0.52, "O144 1s": 0.48, "Al165 2p": 0.45, "O231 1s": 0.4, "O256 1s": 0.47, "O255 1s": 0.43, "O250 1s": 0.62, "O233 1s": 0.34, "Ga46 2p": 0.33}}], "agreement_of_the_functionals_on_the_changes": {"margin": 0.1, "all methods": {"on_each_atom's_sign": {"agree": 6, "disagree": 0}, "on_each_pair's_order": {"agree": 12, "disagree": 0, "too_close_to_tell": 3}}, "r²SCAN against HSE06": {"on_each_atom's_sign": {"agree": 6, "disagree": 0}, "on_each_pair's_order": {"agree": 13, "disagree": 0, "too_close_to_tell": 2}, "mean_difference": -0.0283, "mean_absolute_difference_as_percent_of_the_mean_size": 2.4, "mean_absolute_difference_in_changes_between_atoms_as_percent_of_their_mean_size": 2.4}, "PBEsol against HSE06": {"on_each_atom's_sign": {"agree": 6, "disagree": 0}, "on_each_pair's_order": {"agree": 12, "disagree": 0, "too_close_to_tell": 3}, "mean_difference": -0.085, "mean_absolute_difference_as_percent_of_the_mean_size": 7.2, "mean_absolute_difference_in_changes_between_atoms_as_percent_of_their_mean_size": 6.2}}, "median minutes for one hole on 32 CPUs, with each functional starting from the last one's orbitals": {"PBEsol": 4.3, "r²SCAN": 6.1, "HSE06": 36.0}, "run_times": ["single points of the ground state in VASP, in PBEsol, then r²SCAN, then HSE06, 3 runs (270 atoms): 2,628 to 5,207 s each on 32 vCPUs (AMD EPYC, Intel Xeon).", "single points with a core hole in VASP, in PBEsol, then r²SCAN, then HSE06, 18 runs (270 atoms): 2,154 to 4,373 s each on 32 vCPUs (AMD EPYC, Intel Xeon)."]}